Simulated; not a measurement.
{"reaction": "[MoO₂(C₂H₃O₂)(C₂H₄O₂)(OH)(H₂O)] ⇌ [MoO₃(C₂H₃O₂)(C₂H₄O₂)]⁻ + H₂O + H⁺", "what": "Loss of a proton from Mo(VI) with 2 × acetate, at a net charge of 0", "ligand": {"name": "acetate", "as_a_neutral_molecule": "C₂H₄O₂", "SMILES_without_its_movable_protons,_and_with_its_donors_numbered": "[O-:1]C(C)=[O:2]"}, "about": "An equilibrium in water at 25 °C and infinite dilution, of the sort that decides what wet etches, cleans and polishes dissolve and keep in solution. A complex here has one central atom, and is given in its lowest form found, with whatever number of bound waters that has. Ions and ligands are crossed to fill series, so many of these species would really precipitate, polymerise or react further, or form too slowly to be seen, and none of that is considered.", "series": ["Loss of a proton from M(VI) with 2 × acetate, at a net charge of 0", "Loss of a proton from Mo(VI) with 2 × L, at a net charge of 0", "Loss of a proton from Mo(VI) with n × acetate, at a net charge of 0", "Loss of a proton from Mo(VI) with 2 × acetate, at a net charge of q"], "method": {"solvent": "There are two models of the water, both inside a continuum. The fuller one gives each solute 12 explicit outer waters, beyond any that are bound to its centre. The other has no outer waters. The continuum has no hydrogen bonds, and hydrates small or highly charged ions too weakly, so without outer waters a reaction that neutralises charge is often too favourable by many powers of ten.", "structures": "The learned potential OrbMol-v2, with a cheap continuum and corrections from DFT, searched the number of bound waters, the donors, the protons' places, the shape and the conformation. The lowest forms were then relaxed in B3LYP-D4 by PySCF, in C-PCM water with SMD's radii, with def2-SVP on H to F, def2-TZVP on heavier atoms (less the main groups' f functions), and diffuse functions on N, chalcogens and halogens. They were ranked by their free energy in ωB97M-V, the main method, less 8 kJ/mol for each bound water, which is our estimate of its gain from outer waters. The lowest was given outer waters, as were any close second and any likely form with one or two more bound waters, which may last only among outer ones. The lowest of those was then taken, by that method and the potential's vibrations, or by DFT's own where those were in doubt. It's used in every method. The model with no outer waters uses the form from which that cluster was begun, which needn't be its own lowest. Except under its clusters, a species is described below as it is with no outer waters.", "outer_waters": "The learned potential searched about 250 arrangements of the outer waters on that form, and B3LYP-D4 relaxed the whole of the likeliest cluster in which the solute keeps its protons and ligands. Its vibrations are from one-sided differences of DFT's forces, less the potential's estimate of their anharmonic error. A solute X has the chemical potential of X(H₂O)₁₂, less that of (H₂O)₁₂ at a twelfth of the liquid's concentration. One minimum so stands for the liquid's many arrangements. Bound waters may come off as it relaxes, which leaves more than 12 outer ones, and those further ones are subtracted at water's own chemical potential. The solute's conformation isn't searched again among the waters, so it may keep an inner hydrogen bond that they would really open. A free ligand, or an ion with only water's ligands, usually has the mean of two or three independent searches. Any CCSD(T) value with outer waters is ωB97M-V's, plus what CCSD(T) changes in the reaction without them, in which each proton is for this counted as H₃O⁺ less H₂O. There is none if a species has another form among the waters.", "free_energies": "All methods share the terms for nuclear motion: a rigid rotor with B3LYP-D4's unscaled harmonic vibrations, from differences of its forces, with Grimme's free-rotor entropy for modes under about 100 cm⁻¹. Small imaginary wavenumbers, which waters' nearly free turns often give, count as real. The terms include the spin's multiplicity and the symmetry number, which for a complex and its clusters is that of its donors on the nearest ideal polyhedron, halved if it's chiral and its ligand isn't. A linear complex has the whole molecule's, if that is larger. Other forms, conformers and orbital degeneracy aren't counted. Solutes are at 1 mol/L, and water is the pure liquid.", "stand_ins": "So it searched again, with a closed-shell element standing in for the centre, for the outer waters of [MoO₂(C₂H₃O₂)(C₂H₄O₂)(OH)(H₂O)], and for the forms and outer waters of [MoO₃(C₂H₃O₂)(C₂H₄O₂)]⁻. DFT relaxed both results with the real element, and the second was taken if it was clearly lower or a new form.", "energies": "Final energies are single points by PySCF, in the def2-TZVPD basis with density fitting, in SMD's continuum of water at 25 °C, with SMD18's radii for Br and I and at least 2 Å for each metal. Elements past Kr have def2's scalar-relativistic core potentials, and there is no other relativity, no spin–orbit coupling and no counterpoise correction. The second continuum is C-PCM, with 1.2 times the van der Waals radii (1.32 Å for H, and at least 2.4 Å for metals) and no surface tensions. The values in a vacuum are on the same structures. There most ions with two or more negative charges don't bind their last electrons, which only the basis holds in. CCSD(T) is a composite estimate of its basis limit in a vacuum, with ωB97M-V's solvation energy added: Hartree–Fock in quadruple zeta, MP2's correlation extrapolated from triple and quadruple zeta (both by PySCF), and Psi4's DLPNO-CCSD(T) less its local MP2 in triple zeta, with its normal cut-offs, but for a tight one on pairs and looser ones on triples. The bases are jun-cc-pV(n+d)Z for H, B to F and Al to Cl, cc-pwCVnZ for the d block, and aug-cc-pwCVnZ less its highest diffuse shell for the heavier p block, with core potentials from Cu on. The d block's outer cores and the heavier p block's d shells are correlated, and other cores are frozen. On 14 small reactions of ours, the local approximation was 0.014 eV (0.6% of their mean size) from canonical CCSD(T) on average, and at most 0.04 eV (3%), and bound every complex a little too weakly. The local approximation can err more for a metal's oxo ions than for other species. On seven such reactions it was within 0.04 eV of canonical CCSD(T) for four, and off by 1.0, 2.2 and 2.3 powers of ten for the rest, the last being for HMnO₄'s pKa with no outer waters, which it puts at −2.0 against the canonical −4.3 (about 50% off).", "water": "With outer waters, a water molecule's chemical potential is the step from (H₂O)₁₂ to (H₂O)₁₃, by the means of about 16 searches of each. Without them, it's that of one molecule in the continuum, at 55.34 mol/L.", "protons": "With outer waters, the proton's chemical potential is calculated, as the step from (H₂O)₁₂ to H⁺(H₂O)₁₂. Without them it isn't calculated: its hydration free energy is −1112.5 kJ/mol, which Tissandier and colleagues derived from measurements (as given by Kelly, Cramer and Truhlar, J. Phys. Chem. B 111, 408).", "properties": "Charges, spins and Wiberg's bond orders are of ωB97M-V's orbitals in SMD, in intrinsic atomic orbitals that are built on the free atoms' Hartree–Fock orbitals. The frontier levels are that calculation's too, where the lowest empty one is often a diffuse state, and the dipole is about the centre of mass.", "tests": "Of 464 species that were searched again with twice the starts, 13 came out over 14 kJ/mol lower with outer waters, which is 2.5 powers of ten in a constant, and 13 as much higher. The largest fall was 25 kJ/mol. Of 925 searches of outer waters on ions that had several, 1 ended over 25 kJ/mol above their middle one, or the lower of two. Such a stray is left out, but wouldn't be noticed in a complex with a ligand, which nearly always has only one. In 189 reactions with no outer waters, ωB97M-V/def2-QZVPPD was 2.9 kJ/mol from the main method on average (4.2% of their free energies' mean size). In 189 reactions with no outer waters, ωB97M-V by Psi4 was 0.9 kJ/mol from the main method on average (1.3% of their free energies' mean size).", "runs": "The runs below include those on rival forms, whose warnings needn't apply to the forms that are used."}, "results": [{"model": "with 12 outer waters", "equation": "[MoO₂(C₂H₃O₂)(C₂H₄O₂)(OH)(H₂O)] ⇌ [MoO₃(C₂H₃O₂)(C₂H₄O₂)]⁻ + H₂O + H⁺", "known_error": "Against 183 pKa values of complexes and oxoacids that were measured, or follow from measured constants, ωB97M-V's values with 12 outer waters were 1.6 powers of ten off on average (26% of their mean size), with a mean error of −0.3. The other methods' average misses were: PBE0-D3(BJ) 2.2, r²SCAN-D4 2.6, CCSD(T) 2.1 (on 81). Between like-charged cases that differ only in the ion or the ligand, the 1548 changes were off by 55% of their measured mean size, and 90% of the 1221 of a power of ten or more had the right sign. Within one oxidation state, the 563 changes were off by 80% of their measured mean size, and 85% of the 362 of a power of ten or more had the right sign. The check of ωB97M-V, whose marks were 2 powers of ten, 50% and 85%, was missed. For the 50 with this case's charges, the mean error was −1.0, with a standard deviation of 2.2. For the 2 with this ion, the mean error was −1.9. Too few have this ligand to give an error for those.", "scatter": "Independent searches of one solute's outer waters scatter by about 6 kJ/mol, which here is a standard deviation of about 1.4 in the value.", "pKa": {"ωB97M-V": 2.1, "PBE0-D3(BJ)": -0.4, "r²SCAN-D4": -0.7, "CCSD(T)": 2.6}, "agreement": "The 4 methods differ in sign, and span 3.3, or 157% of ωB97M-V's value. They share the structures and the model of the water, whose errors aren't in that spread."}, {"model": "with no outer waters", "equation": "[MoO₂(C₂H₃O₂)(C₂H₄O₂)(OH)(H₂O)] ⇌ [MoO₃(C₂H₃O₂)(C₂H₄O₂)]⁻ + H₂O + H⁺", "known_error": "Against 184 pKa values of complexes and oxoacids that were measured, or follow from measured constants, ωB97M-V's values with no outer waters were 3.7 powers of ten off on average (61% of their mean size), with a mean error of −1.6. The other methods' average misses were: PBE0-D3(BJ) 3.7, r²SCAN-D4 3.6, LC-ωPBE-D3(BJ) 3.8, CCSD(T) 4.3 (on 98). Between like-charged cases that differ only in the ion or the ligand, the 1583 changes were off by 91% of their measured mean size, and 87% of the 1256 of a power of ten or more had the right sign. Within one oxidation state, the 564 changes were off by 118% of their measured mean size, and 85% of the 363 of a power of ten or more had the right sign. The check of ωB97M-V, whose marks were 2 powers of ten, 50% and 85%, was missed. For the 51 with this case's charges, the mean error was −1.4, with a standard deviation of 3.9. For the 2 with this ion, the mean error was −0.7. Too few have this ligand to give an error for those.", "pKa": {"ωB97M-V": -2.7, "PBE0-D3(BJ)": -1.2, "r²SCAN-D4": -2.8, "LC-ωPBE-D3(BJ)": -0.1, "CCSD(T)": -0.5}, "agreement": "The 5 methods agree in sign, and span 2.7, or 100% of ωB97M-V's value. They share the structures and the model of the water, whose errors aren't in that spread.", "in_another_continuum": {"ωB97M-V in C-PCM": -2.9}}], "free_energy's_parts_kJ_per_mol": {"ωB97M-V energy in a vacuum": 1346.7, "ωB97M-V SMD solvation": -176.2, "the protons' cited hydration": -1112.5, "B3LYP-D4 nuclear motion, with spin and symmetry": -73.4, "total with no outer waters": -15.3, "ωB97M-V change to the model with outer waters": 27.3, "total with 12 outer waters": 11.9}, "second_search": {"about": "The species were searched again, with twice the starts and other random numbers, and their outer waters once more. The record's other values are the first search's.", "equation": "[MoO₂(C₂H₃O₂)(C₂H₄O₂)(OH)] ⇌ [MoO₃(C₂H₃O₂)(C₂H₄O₂)]⁻ + H⁺", "ωB97M-V's pKa": {"with 12 outer waters": -1.6, "with no outer waters": -0.8}, "ωB97M-V_free_energy_above_the_first_search's_form_with_no_outer_waters_kJ_per_mol": {"[MoO₂(C₂H₃O₂)(C₂H₄O₂)(OH)(H₂O)]": -11.1, "[MoO₃(C₂H₃O₂)(C₂H₄O₂)]⁻": -0.2}}, "species": [{"species": "[MoO₂(C₂H₃O₂)(C₂H₄O₂)(OH)(H₂O)]", "spin": "singlet", "coordination_number": 6, "shape": "distorted octahedral", "opposite_each_other": ["H₂O and O", "O and carboxyl O of C₂H₄O₂"], "bonds_to_the_centre": [{"donor": "carboxyl O of C₂H₃O₂", "B3LYP-D4_lengths_Å": [2.007], "ωB97M-V_bond_orders": [0.51]}, {"donor": "carboxyl O of C₂H₄O₂", "B3LYP-D4_lengths_Å": [2.347], "ωB97M-V_bond_orders": [0.19]}, {"donor": "O", "B3LYP-D4_lengths_Å": [1.693, 1.695], "ωB97M-V_bond_orders": [1.81, 1.79]}, {"donor": "OH", "B3LYP-D4_lengths_Å": [1.953], "ωB97M-V_bond_orders": [0.67]}, {"donor": "H₂O", "B3LYP-D4_lengths_Å": [2.336], "ωB97M-V_bond_orders": [0.19]}], "ωB97M-V_charges_e": {"Mo": 1.88, "C₂H₄O₂": 0.04, "C₂H₃O₂": -0.57, "OH": -0.37, "O, on average": -0.56, "H₂O": 0.14}, "the_ligands'_movable_protons_are_on": {"carboxyl O": 1}, "most_positive_proton": {"on": "O", "ωB97M-V_charge_e": 0.435, "B3LYP-D4_bond_length_Å": 0.972}, "ωB97M-V_levels_eV": {"highest filled": -10.495, "lowest empty": -0.281}, "ωB97M-V_dipole_D": 15.22, "ωB97M-V_SMD_solvation_energy_kJ_per_mol": -134.2, "CCSD_T1_diagnostic": 0.0209, "B3LYP-D4_zero_point_energy_kJ_per_mol": 412.8, "symmetry_number": 0.5, "searched": {"relaxations by the learned potential": 660, "constitutions ranked by DFT": 81, "forms that DFT began to relax": 14}, "other_forms": [{"form": "[MoO₂(C₂H₃O₂)(C₂H₄O₂)(OH)]", "spin": "singlet", "shape": "octahedral", "donors": {"carboxyl O of C₂H₄O₂": 1, "carboxyl O of C₂H₃O₂": 2, "O": 2, "OH": 1}, "the_ligands'_movable_protons_are_on": {"carboxyl O": 1}, "free_energy_above_it_with_no_outer_waters_kJ_per_mol": {"ωB97M-V": -13.2, "PBE0-D3(BJ)": -13.5, "r²SCAN-D4": -12.5, "LC-ωPBE-D3(BJ)": -13.8}}, {"form": "[MoO₂(C₂H₃O₂)₂]", "spin": "singlet", "shape": "octahedral", "donors": {"carboxyl O of C₂H₃O₂": 4, "O": 2}, "free_energy_above_it_with_no_outer_waters_kJ_per_mol": {"ωB97M-V": 1.1, "PBE0-D3(BJ)": 5.0, "r²SCAN-D4": 5.5, "LC-ωPBE-D3(BJ)": 3.3}}], "B3LYP-D4_harmonic_wavenumbers_cm⁻¹": "23 29 42 44 64 78 91 109 131 138 150 171 188 202 219 249 258 283 294 320 370 407 448 479 544 558 602 605 606 644 655 779 929 935 941 968 992 1018 1023 1044 1048 1272 1330 1367 1380 1398 1410 1421 1426 1469 1574 1674 1680 2918 3047 3049 3129 3135 3171 3184 3738 3752 3816", "B3LYP-D4_atoms_Å": "Mo 0.000 0.000 0.000; O -0.599 -0.441 -2.226; C -0.410 0.156 -3.297; C -0.842 -0.407 -4.611; O 0.206 1.310 -3.350; H 0.054 -0.789 -5.128; H -1.552 -1.228 -4.462; H -1.277 0.382 -5.240; O -0.192 -1.997 -0.065; C -0.734 -2.815 0.821; C -0.632 -4.266 0.432; O -1.264 -2.423 1.856; H -1.107 -4.416 -0.550; H -1.110 -4.905 1.184; H 0.430 -4.537 0.328; O 0.709 1.619 -0.831; O -1.618 0.442 0.242; O 0.713 0.112 1.531; O 1.985 -0.789 -0.946; H 0.475 1.578 -2.410; H 1.633 1.843 -0.623; H 2.264 -0.359 -1.771; H 1.964 -1.742 -1.136", "forms_compared_with_outer_waters": {"about": "Each is from its own search, and as DFT left it. Their free energies are by ωB97M-V and the learned potential's vibrations, and are unsure by about 10 kJ/mol. ", "forms": [{"form": "[MoO₂(C₂H₃O₂)(C₂H₄O₂)(OH)(H₂O)]", "spin": "singlet", "shape": "octahedral", "donors": {"carboxyl O of C₂H₄O₂": 1, "carboxyl O of C₂H₃O₂": 1, "OH": 1, "O": 2, "H₂O": 1}, "the_ligands'_movable_protons_are_on": {"carboxyl O": 1}, "free_energy_kJ_per_mol": 0}, {"form": "[MoO₂(C₂H₃O₂)(C₂H₄O₂)(OH)]", "spin": "singlet", "shape": "octahedral", "donors": {"carboxyl O of C₂H₄O₂": 1, "carboxyl O of C₂H₃O₂": 2, "O": 2, "OH": 1}, "the_ligands'_movable_protons_are_on": {"carboxyl O": 1}, "free_energy_kJ_per_mol": 25}]}, "its_clusters_with_outer_waters": [{"hydrogen_bonds_given_to_the_outer_waters": 3, "hydrogen_bonds_taken_from_them": 5, "ωB97M-V_charge_on_them_e": 0.07, "B3LYP-D4_bonds_to_the_centre_Å": {"carboxyl O of C₂H₃O₂": [2.055], "carboxyl O of C₂H₄O₂": [2.375], "O": [1.69, 1.707], "OH": [1.914], "H₂O": [2.274]}, "ωB97M-V_chemical_potential_less_that_with_no_outer_waters_kJ_per_mol": -5.6}], "the_first_cluster's_B3LYP-D4_atoms_Å": "Mo 0.000 0.000 0.000; O 0.098 -0.663 -2.278; C 0.902 -0.359 -3.180; C 0.881 -1.044 -4.506; O 1.797 0.574 -3.016; H 0.954 -2.129 -4.344; H -0.091 -0.847 -4.984; H 1.694 -0.696 -5.153; O -0.699 -1.933 -0.001; C -1.618 -2.430 0.791; C -1.853 -3.906 0.616; O -2.229 -1.747 1.617; H -2.118 -4.110 -0.433; H -2.650 -4.257 1.282; H -0.919 -4.448 0.830; O 1.244 1.317 -0.616; O -1.497 0.715 -0.402; O 0.140 0.194 1.673; O 1.846 -1.321 -0.127; H 1.690 0.974 -2.084; H 2.055 1.481 -0.026; H 2.717 -0.936 -0.429; H 1.720 -2.168 -0.633; O 4.575 4.127 0.871; H 4.189 3.219 0.863; H 5.523 3.988 1.014; O 1.144 -3.531 -1.472; H 1.338 -4.363 -1.014; H 0.258 -3.269 -1.156; O 0.528 -3.716 3.517; H -0.347 -3.343 3.787; H 0.316 -4.377 2.841; O 2.429 -2.044 2.496; H 1.706 -2.608 2.868; H 2.170 -1.843 1.569; O 4.947 -3.047 2.499; H 4.902 -4.011 2.585; H 4.003 -2.740 2.515; O -1.902 -2.626 4.215; H -2.183 -2.328 3.321; H -2.553 -3.295 4.474; O 2.997 0.511 3.281; H 2.773 -0.434 3.091; H 3.810 0.478 3.807; O 6.025 -2.215 0.143; H 6.093 -2.982 -0.445; H 5.642 -2.569 0.989; O 4.263 -0.406 -0.768; H 4.445 -0.207 -1.698; H 4.942 -1.077 -0.480; O 3.392 1.629 0.830; H 3.885 0.945 0.318; H 3.261 1.238 1.734; O -3.765 -0.788 -1.454; H -3.218 -1.411 -1.982; H -3.104 -0.199 -1.048; O -1.999 -2.435 -2.882; H -2.118 -2.373 -3.842; H -1.221 -1.868 -2.690"}, {"species": "[MoO₃(C₂H₃O₂)(C₂H₄O₂)]⁻", "spin": "singlet", "coordination_number": 6, "shape": "distorted octahedral", "opposite_each_other": ["O and carboxyl O of C₂H₄O₂"], "bonds_to_the_centre": [{"donor": "carboxyl O of C₂H₃O₂", "B3LYP-D4_lengths_Å": [2.213, 2.297], "ωB97M-V_bond_orders": [0.29, 0.23]}, {"donor": "carboxyl O of C₂H₄O₂", "B3LYP-D4_lengths_Å": [2.441], "ωB97M-V_bond_orders": [0.16]}, {"donor": "O", "B3LYP-D4_lengths_Å": [1.723, 1.728, 1.764], "ωB97M-V_bond_orders": [1.61, 1.56, 1.35]}], "ωB97M-V_charges_e": {"Mo": 1.81, "C₂H₄O₂": -0.01, "C₂H₃O₂": -0.58, "O, on average": -0.74}, "the_ligands'_movable_protons_are_on": {"carboxyl O": 1}, "most_positive_proton": {"on": "O", "ωB97M-V_charge_e": 0.388, "B3LYP-D4_bond_length_Å": 1.021}, "ωB97M-V_levels_eV": {"highest filled": -10.368, "lowest empty": 0.559}, "ωB97M-V_dipole_D": 11.58, "ωB97M-V_SMD_solvation_energy_kJ_per_mol": -279.5, "CCSD_T1_diagnostic": 0.0224, "B3LYP-D4_zero_point_energy_kJ_per_mol": 319.8, "symmetry_number": 1, "searched": {"relaxations by the learned potential": 440, "constitutions ranked by DFT": 48, "forms that DFT began to relax": 18}, "other_forms": [{"form": "[MoO₂(C₂H₃O₂)₂(OH)]⁻", "spin": "singlet", "shape": "octahedral", "donors": {"carboxyl O of C₂H₃O₂": 3, "OH": 1, "O": 2}, "free_energy_above_it_with_no_outer_waters_kJ_per_mol": {"ωB97M-V": -1.7, "PBE0-D3(BJ)": -0.5, "r²SCAN-D4": -0.4, "LC-ωPBE-D3(BJ)": -3.3}}, {"form": "[MoO₂(C₂H₃O₂)₂(OH)(H₂O)]⁻", "spin": "singlet", "shape": "octahedral", "donors": {"carboxyl O of C₂H₃O₂": 2, "O": 2, "OH": 1, "H₂O": 1}, "free_energy_above_it_with_no_outer_waters_kJ_per_mol": {"ωB97M-V": 12.9, "PBE0-D3(BJ)": 11.6, "r²SCAN-D4": 9.6, "LC-ωPBE-D3(BJ)": 12.0}}], "B3LYP-D4_harmonic_wavenumbers_cm⁻¹": "30 42 53 71 86 109 124 135 160 197 204 222 240 262 330 347 383 473 479 605 620 644 703 798 869 927 945 949 984 1014 1018 1048 1049 1325 1350 1378 1388 1405 1418 1423 1454 1501 1538 1682 2762 3047 3050 3133 3134 3176 3182", "B3LYP-D4_atoms_Å": "Mo 0.000 0.000 0.000; O -2.172 0.200 1.095; C -2.424 0.067 2.301; C -3.795 0.268 2.865; O -1.498 -0.243 3.177; H -4.059 -0.576 3.518; H -4.530 0.380 2.060; H -3.785 1.178 3.486; O -1.257 1.335 -1.238; C -1.056 2.374 -0.521; C -1.703 3.678 -0.848; O -0.311 2.222 0.493; H -2.704 3.680 -0.385; H -1.126 4.514 -0.434; H -1.829 3.786 -1.934; O -0.676 -1.450 -0.653; O 1.436 0.292 -0.906; O 0.547 -0.340 1.642; H -0.607 -0.330 2.687", "forms_compared_with_outer_waters": {"about": "Each is from its own search, and as DFT left it. Their free energies are by ωB97M-V and the learned potential's vibrations, and are unsure by about 10 kJ/mol. ", "forms": [{"form": "[MoO₃(C₂H₃O₂)(C₂H₄O₂)]⁻", "spin": "singlet", "shape": "octahedral", "donors": {"carboxyl O of C₂H₄O₂": 1, "carboxyl O of C₂H₃O₂": 2, "O": 3}, "the_ligands'_movable_protons_are_on": {"carboxyl O": 1}, "free_energy_kJ_per_mol": 0}, {"form": "[MoO₂(C₂H₃O₂)₂(OH)(H₂O)]⁻", "spin": "singlet", "shape": "octahedral", "donors": {"carboxyl O of C₂H₃O₂": 2, "O": 2, "OH": 1, "H₂O": 1}, "free_energy_kJ_per_mol": 7}, {"form": "[MoO₂(C₂H₃O₂)₂(OH)]⁻", "spin": "singlet", "shape": "octahedral", "donors": {"carboxyl O of C₂H₃O₂": 3, "OH": 1, "O": 2}, "free_energy_kJ_per_mol": 28}]}, "its_clusters_with_outer_waters": [{"hydrogen_bonds_given_to_the_outer_waters": 0, "hydrogen_bonds_taken_from_them": 7, "ωB97M-V_charge_on_them_e": -0.36, "B3LYP-D4_bonds_to_the_centre_Å": {"carboxyl O of C₂H₃O₂": [2.217, 2.28], "carboxyl O of C₂H₄O₂": [2.419], "O": [1.722, 1.735, 1.757]}, "ωB97M-V_chemical_potential_less_that_with_no_outer_waters_kJ_per_mol": 5.6}], "the_first_cluster's_B3LYP-D4_atoms_Å": "Mo 0.000 0.000 0.000; O -2.387 -0.360 -0.167; C -3.155 -0.796 0.708; C -4.599 -1.058 0.430; O -2.743 -1.061 1.919; H -5.144 -1.314 1.345; H -4.663 -1.890 -0.288; H -5.040 -0.172 -0.050; O -0.707 1.049 -1.821; C -1.163 2.065 -1.198; C -1.855 3.172 -1.909; O -1.025 2.036 0.066; H -2.907 2.869 -2.042; H -1.826 4.096 -1.318; H -1.416 3.321 -2.905; O 0.095 -1.535 -0.803; O 1.584 0.669 -0.088; O -0.284 -0.303 1.707; H -1.756 -0.837 1.985; O -2.656 -0.541 -5.383; H -2.906 -0.331 -4.458; H -2.029 0.166 -5.665; O -1.367 -2.932 -4.896; H -1.763 -2.064 -5.151; H -0.538 -2.698 -4.422; O 0.820 0.585 -4.075; H 0.801 -0.398 -3.970; H 0.235 0.890 -3.349; O 0.842 -2.102 -3.416; H 1.820 -2.218 -3.353; H 0.554 -1.950 -2.487; O -2.998 2.600 1.957; H -2.384 2.431 1.211; H -3.694 1.932 1.862; O -3.265 -3.105 -2.860; H -3.460 -2.145 -2.799; H -2.589 -3.155 -3.577; O 3.130 0.614 -2.452; H 2.390 0.712 -3.092; H 2.679 0.637 -1.581; O -1.775 -3.654 -0.575; H -1.116 -2.931 -0.590; H -2.330 -3.477 -1.371; O 3.575 -2.047 -2.992; H 4.157 -2.103 -3.764; H 3.515 -1.080 -2.783; O -0.729 1.272 -6.212; H -0.955 2.208 -6.101; H -0.107 1.067 -5.467; O -0.991 1.598 3.706; H -1.738 1.987 3.203; H -0.626 0.940 3.081; O -3.529 -0.287 -2.719; H -3.069 -0.202 -1.856; H -4.425 0.048 -2.564"}], "run_times": ["a search by a learned potential (OrbMol-v2, with a cheap continuum), with single points by B3LYP-D4 in C-PCM water in PySCF (26 atoms): 307 s on 16 vCPUs (Intel Xeon).", "relaxation of the likeliest forms by B3LYP-D4 in C-PCM water, in PySCF, 7 runs (22 to 23 atoms): 630 to 1,032 s each on 8 vCPUs (AMD EPYC).", "a search by a learned potential (OrbMol-v2, with a cheap continuum), with single points and forces by B3LYP-D4 in C-PCM water in PySCF, 5 runs (25 to 26 atoms): 567 to 1,063 s each on 16 vCPUs (AMD EPYC, Intel Xeon).", "a search by a learned potential (OrbMol-v2, with a cheap continuum), with single points by B3LYP-D4 in C-PCM water in PySCF (3 atoms): 18 s on 8 vCPUs (AMD EPYC).", "relaxation of the likeliest forms by B3LYP-D4 in C-PCM water, in PySCF (3 atoms): 17 s on 4 vCPUs (AMD EPYC).", "vibrations by B3LYP-D4 in C-PCM water, in PySCF (3 atoms): 5 s on 4 vCPUs (AMD EPYC).", "def2-TZVPD single points in PySCF, in four functionals in SMD water, and in ωB97M-V also in C-PCM and a vacuum, 21 runs (3 to 23 atoms): 11 to 1,612 s each on 4 vCPUs (AMD EPYC, Intel Xeon).", "vibrations by B3LYP-D4 in C-PCM water, in PySCF, 12 runs (17 to 23 atoms): 319 to 938 s each on 16 vCPUs (AMD EPYC, Intel Xeon).", "a search for forms with more bound waters by a learned potential (OrbMol-v2, with a cheap continuum), with single points by B3LYP-D4 in C-PCM water in PySCF, 4 runs (22 to 26 atoms): 60 to 128 s each on 8 vCPUs (AMD EPYC, Intel Xeon).", "a search of outer waters by a learned potential (OrbMol-v2, with a cheap continuum), 10 runs (55 to 59 atoms): 654 to 1,646 s each on 32 vCPUs (AMD EPYC, Intel Xeon).", "relaxation with outer waters by B3LYP-D4 in C-PCM water, in PySCF, 20 runs (55 to 59 atoms): 744 to 5,392 s each on 16 vCPUs (AMD EPYC, Intel Xeon).", "a search of outer waters by a learned potential (OrbMol-v2, with a cheap continuum), with a closed-shell stand-in for the centre, 10 runs (55 to 59 atoms): 919 to 1,889 s each on 32 vCPUs (AMD EPYC, Intel Xeon).", "def2-TZVPD single points in PySCF, in three functionals in SMD water, 10 runs (55 to 59 atoms): 961 to 1,440 s each on 32 vCPUs (AMD EPYC, Intel Xeon).", "vibrations with outer waters by B3LYP-D4 in C-PCM water, in PySCF, 12 runs (55 to 59 atoms): 1,516 to 3,736 s each on 32 vCPUs (AMD EPYC, Intel Xeon).", "a search by a learned potential (OrbMol-v2, with a cheap continuum and a closed-shell stand-in for the centre), with single points and forces by B3LYP-D4 in C-PCM water in PySCF, 2 runs (25 atoms): 863 to 886 s each on 16 vCPUs (AMD EPYC)."]}